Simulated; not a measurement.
{"formula": "Zr2Ta2Ru", "space_group": "I4/mmm", "property": "orbital make-up of the electronic states", "method": {"name": "r²SCAN, with Löwdin's projections of the states", "program": "our DFT code", "known_error": "In our tests on 61 crystals, our DFT code and VASP agreed within 0.05 eV on a centre and 1 point on a share nine times in ten, but another choice of orbitals often changes a share by 10 to 60% of itself, and typically moves a centre by 0.1 eV, or by 0.3 for an early metal's d and 0.7 for a metal's p."}, "notes": ["Our DFT code projects the states on free atoms' orbitals, made orthogonal by Löwdin's method, and our own script averages over energy, so counts and shares are approximate.", "A shell's centre is the mean energy of the middle 80% of its filled states, over all its element's atoms, and its marks are the means around their 10% and 90% points. Its count includes its share of the bonds, so a formally empty shell has one too.", "Energies are from the Fermi level, and states are counted down to −12 eV, or −17 for Zr 4d and Ta 5d. A shell may have gaps between its marks, so its centre is a mean and needn't be a level. Weight in a distant band can pull a mark far out, and the centre too.", "Densities of states are of both spins, and are converged to about 5%, except beside narrow peaks and in dips. Those at the Fermi level are averaged over about 0.1 eV, so beside a steep edge they take in its tail.", "The rest of the states lies in shells that aren't named, such as most elements' outer s, or in no orbital, as between the atoms. Most metals' empty p shells aren't projected on, so their neighbours' counts and shares take in part of that weight.", "These states are calculated without spin–orbit coupling, which would split Ta 5d."], "values": {"filled_shells": {"Zr 4d": {"electrons_per_atom": 3.0, "centre_eV": -2.02, "lower_mark_eV": -3.8, "upper_mark_eV": -0.4}, "Ta 5d": {"electrons_per_atom": 4.1, "centre_eV": -1.62, "lower_mark_eV": -3.5, "upper_mark_eV": -0.4}, "Ru 4d": {"electrons_per_atom": 7.4, "centre_eV": -2.41, "lower_mark_eV": -3.6, "upper_mark_eV": -1.1}}, "states_at_the_fermi_level_per_eV_per_atom": 0.97, "mean_states_per_eV_per_atom_in_ranges_from_the_fermi_level": {"−1.5 to 0 eV": 1.17, "−0.3 to 0 eV": 0.94, "0 to 0.3 eV": 0.96, "0 to 1.5 eV": 0.64}, "shares_at_the_fermi_level_percent": {"Ta 5d": 43, "Zr 4d": 33, "Ru 4d": 9, "the rest": 15}, "states_at_the_fermi_level_per_eV_per_atom_of_its_element": {"Zr 4d": 0.8, "Ta 5d": 1.03, "Ru 4d": 0.43}}, "structure": {"cell": {"a": 3.321, "c": 16.891}, "sites": [["Zr", "4e", 0, 0, 0.4049], ["Ta", "4e", 0, 0, 0.2061], ["Ru", "2a", 0, 0, 0]], "relaxed_in": "r²SCAN", "starting_structure": "a calculated one from the Alexandria database"}, "ground_state": {"method": "r²SCAN", "program": "our DFT code", "energy_above_hull_meV_per_atom": 86, "magnetic_order": "none"}, "notes_on_the_results": {"notes": ["Within 1.5 eV of the Fermi level the density of states, per eV and atom and averaged over about 0.1 eV, is highest (1.49) at −0.70 eV. Within 1.5 eV of the Fermi level it is lowest (0.47) at +0.80 eV."]}, "run_times": {"this_property": ["Our DFT code, r²SCAN single point with density of states (5 atoms, 11×11×11 k-mesh, 20×20×20 k-mesh for the density of states): 14 s on 16 vCPUs (AMD EPYC)."]}}